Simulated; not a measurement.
{"subject": "A step of wet etching: the Ta–O bond of TaO(OH)₂–OTaO(OH)₂, attacked in water by OH⁻, with 1 further water molecule", "context": "The cluster is a free molecule that stands for one site of Ta₂O₅, with no lattice to hold it. A metal starts with at most four neighbours here, fewer than it has in many solids, and so may react far more easily than its film. Its levels include its uptake of water, which is taken to be fast, so they aren't like for like with a nonmetal's. It can take up only the case's own few waters, which it shares with any second metal, so it may still have too few. The etchant is met in TMAH, KOH and ammonia baths. Clusters and etchants are crossed systematically, so this needn't be a workable etch, and one step's rate isn't a film's etch rate.", "cluster_smiles": "[O]=[Ta]([OH])([OH])[O:2][Ta:1](=[O])([OH])[OH]", "etchant_smiles": "[OH-:3]", "numbered_atoms": "1 is the centre, 2 leaves it, and 3 or an atom like it attacks. Protons on N, O, S and halogens are free to move, so the names are of the starting forms.", "total_charge": -1, "method": {"search": "A learned potential (OrbMol-v2), with a correction for the solvent that we fitted to DFT, searched at random for the complexes, intermediates and saddles, with protons passing directly or by way of the other molecules. It kept only paths on which the named etchant breaks the named bond, though a water may bind the centre too, and which leave the cluster's other bonds whole. So an attack by another of the molecules, on another bond or on a capping group may be faster. It also left out structures with a further bridge to a metal, which can be much lower. Most of that search ran on a quicker network that we taught to copy the potential, which then refined the lowest. A second search tried more of the waters on each metal, and other ways of sharing them and their protons, at the minima and saddles of the likelier paths, and a third did so again at those that then seemed to decide the barrier. DFT converged those that seemed clearly lower, and ωB97M-V chose among them. B3LYP-D4 binds each of a metal's ligands about 10 kJ/mol more weakly than ωB97M-V. That, and its liking for H₃O⁺, were then allowed for in choosing those forms, the paths and the side wells. All structures are closed shells, so no path by way of radicals, or of the solid's own electrons and holes, was searched.", "structures_and_vibrations": "B3LYP-D4 in PySCF, in a C-PCM continuum of water with SMD's radii (but at least 2 Å for metals), then converged the lowest candidates, followed each saddle downhill to both its ends by relaxations in short steps, and gave the vibrations, by differences of its forces. Its basis is def2-SVP on H to F, and def2-TZVP on heavier atoms without the main groups' f functions, with diffuse functions on N, chalcogens and halogens. Every structure, vibration and energy here is from DFT or beyond. ", "energies": "Final energies are single points by PySCF, in the def2-TZVPD basis with density fitting, in SMD's continuum of water at 25 °C, with SMD18's radii for Br and I and at least 2 Å for each metal. Elements past Kr have def2's scalar-relativistic core potentials, and there is no other relativity, no spin–orbit coupling and no counterpoise correction. The second continuum is C-PCM, with 1.2 times the van der Waals radii (1.32 Å for H, and at least 2.4 Å for metals) and no surface tensions. The values in a vacuum are on the same structures. There most ions with two or more negative charges don't bind their last electrons, which only the basis holds in. CCSD(T) is a composite estimate of its basis limit in a vacuum, with ωB97M-V's solvation energy added: Hartree–Fock in quadruple zeta, MP2's correlation extrapolated from triple and quadruple zeta (both by PySCF), and Psi4's DLPNO-CCSD(T) less its local MP2 in triple zeta, with its normal cut-offs, but for a tight one on pairs and looser ones on triples. The bases are jun-cc-pV(n+d)Z for H, B to F and Al to Cl, cc-pwCVnZ for the d block, and aug-cc-pwCVnZ less its highest diffuse shell for the heavier p block, with core potentials from Cu on. The d block's outer cores and the heavier p block's d shells are correlated, and other cores are frozen. On 14 small reactions of ours, the local approximation was 0.014 eV (0.6% of their mean size) from canonical CCSD(T) on average, and at most 0.04 eV (3%), and bound every complex a little too weakly.", "charges_and_bond_orders": "Charges, Wiberg's bond orders (both in intrinsic atomic orbitals) and frontier levels are ωB97M-V's in SMD. Atoms are numbered by their lines in that point's own structure, and angles are in degrees.", "free_energies": "A free energy adds to each method's energy the zero-point and thermal terms of a rigid rotor and harmonic oscillator, with Grimme's free-rotor entropy for soft modes, at 1 mol/L. Each state is the lowest arrangement that was found for it, with no symmetry number or entropy of conformers, so values are for one bond. Changes of conformer and of hydrogen bonds, the moves of protons away from an intermediate's centre or within the reactants' and products' complexes, and a metal's uptake of water are all taken to be fast.", "barriers_and_rates": "The barrier is the largest rise in free energy along the path, from the separate reactants, their complex, or any intermediate that is reached before that rise's top. B3LYP-D4, with estimated thermal terms, judges which minima off the path are so reached. But where such a minimum seemed deep enough to raise the barrier, and its way in lay within about 30 kJ/mol of that top, ωB97M-V at 25 °C settles it for all methods. Every method's barrier is along the path that is lowest by ωB97M-V, which needn't be its own lowest. Rates are Eyring's, with no tunnelling or recrossing. The continuum is that of pure water at 25 °C at every temperature, which is a rough stand-in for a hot or concentrated bath, and its own entropy is counted in the energy. Bringing molecules together costs a gas's entropy here, so a barrier from the separate reactants probably grows too fast with temperature, by roughly 15 kJ/mol in 100 K, and these rates give no reliable activation energy."}, "known_errors": "These calculations missed their check against measurements, in every method. On 31 measured rates of molecules in water, ωB97M-V's barriers are 13 kJ/mol (17%) off on average, which is over a hundredfold in rate. It orders 49 of 53 clearly different pairs of molecules' rates rightly, but its differences are about as far off as the measured ones are large. Against 19 etch rates of Si, Ge and their compounds, each taken as one site's barrier, it's 27 kJ/mol (30%) off, and orders only 16 of 21 clear pairs rightly, so it doesn't predict selectivities. Its 22 activation energies are 30 kJ/mol (51%) too low on average. No molecule tested an oxidation, fluoride's attack on Si, or any bond of Si or Ge but Si–O, and nothing tested HfO₂, ZrO₂, a low-k film or any III–V compound but AlN. For metals, ωB97M-V's barriers are 15 kJ/mol (29%) too low on average for eight exchanges on dissolved Al and Ga. Against nine etch rates of metals' oxides they are 44 (54%) too low, and order only 8 of 14 clear pairs rightly. The continuum alone hydrates a small ion too weakly, so with few waters the separate reactants lie too high, by tens of kJ/mol where there are none, and the levels above them are too low. The barrier can still be much higher, with so little water to carry a proton or hydrate the group that leaves. Water's own path also runs in such a bath, so a barrier above water's doesn't mean that this etchant slows the step. In our own tests, three new searches in place of the one, with an earlier and less thorough way of following them up, moved 102 barriers by 4 kJ/mol (6%) on average, 13 of them by over 10, and by at most 26. Converging and vibrating the structures again in a triple-zeta basis on every atom moved 21 smaller cases' barriers by 1.2 kJ/mol (1.4%) on average, and by at most 4. The forces leave out the grid's response. Adding it, on a finer grid, moved 34 structures' free energies by 0.3 kJ/mol on average (0.4% of a typical barrier), and by at most 3.", "separate_reactants": {"about": "The zero of every level is the cluster alone at 1 mol/L, and the etchant together with its waters at 1 mol/L, each in the continuum. Its metal has taken up no more water there, so the other levels include any that it then binds.", "cluster": {"centre": "Ta6", "centre's_charge": 2.02, "centre's_neighbours": [{"atoms": "Ta6–O5", "group": "O(Ta), which leaves", "length_ang": 1.925, "bond_order": 0.86, "charge": -0.82, "hydrogen_bonds_accepted": 0}, {"atoms": "Ta6–O7", "group": "O", "length_ang": 1.758, "bond_order": 1.72, "charge": -0.82, "hydrogen_bonds_accepted": 0, "angle_from_the_leaving_atom": 108}, {"atoms": "Ta6–O8", "group": "OH", "length_ang": 1.923, "bond_order": 0.92, "charge": -0.82, "hydrogen_bonds_accepted": 0, "angle_from_the_leaving_atom": 110}, {"atoms": "Ta6–O9", "group": "OH", "length_ang": 1.923, "bond_order": 0.91, "charge": -0.82, "hydrogen_bonds_accepted": 0, "angle_from_the_leaving_atom": 110}], "highest_filled_eV": -11.182, "lowest_empty_eV": 0.544}, "etchant_with_its_waters": {"molecules": "OH⁻ + H₂O", "highest_filled_eV": -9.357}}, "mechanism": "hydrolysis, in which the metal's uptake of water isn't counted as a step of its own", "lowest_path_found": [{"point": "the reactants' complex", "molecules": "Ta₂H₇O₉⁻", "free_energy_at_25_C_kJ_per_mol": {"ωB97M-V": -117.3, "PBE0-D3(BJ)": -103.2, "r²SCAN-D4": -117.9, "LC-ωPBE-D3(BJ)": -113.6, "ωB97M-V in C-PCM": -174.7}, "energy_without_thermal_terms_by_ωB97M-V_kJ_per_mol": -186.9, "centre": "Ta6", "centre's_charge": 1.93, "centre's_neighbours": [{"atoms": "Ta6–O5", "group": "O(Ta), which leaves", "length_ang": 1.978, "bond_order": 0.75, "charge": -0.85, "hydrogen_bonds_accepted": 0}, {"atoms": "Ta6–O7", "group": "O", "length_ang": 1.781, "bond_order": 1.61, "charge": -0.87, "hydrogen_bonds_accepted": 0, "angle_from_the_leaving_atom": 104}, {"atoms": "Ta6–O8", "group": "OH", "length_ang": 1.985, "bond_order": 0.78, "charge": -0.88, "hydrogen_bonds_accepted": 0, "angle_from_the_leaving_atom": 155}, {"atoms": "Ta6–O9", "group": "OH", "length_ang": 2.028, "bond_order": 0.65, "charge": -0.88, "hydrogen_bonds_accepted": 1, "angle_from_the_leaving_atom": 83}, {"atoms": "Ta6–O11", "group": "OH", "length_ang": 2.028, "bond_order": 0.65, "charge": -0.88, "hydrogen_bonds_accepted": 1, "angle_from_the_leaving_atom": 83}]}, {"point": "saddle 1", "what": "Between the two ends of its descents, Ta6–O5 breaks.", "unstable_mode_per_cm": "64i", "that_mode_mostly_changes": ["O5–Ta6"], "free_energy_at_25_C_kJ_per_mol": {"ωB97M-V": -69.1, "PBE0-D3(BJ)": -63.9, "r²SCAN-D4": -74.8, "LC-ωPBE-D3(BJ)": -64.5, "ωB97M-V in C-PCM": -112.3}, "energy_without_thermal_terms_by_ωB97M-V_kJ_per_mol": -140.7, "centre": "Ta6", "centre's_charge": 1.97, "centre's_neighbours": [{"atoms": "Ta6–O5", "group": "OH(Ta), which leaves", "length_ang": 3.171, "bond_order": 0.04, "charge": -0.84, "hydrogen_bonds_accepted": 1}, {"atoms": "Ta6–O7", "group": "O", "length_ang": 1.771, "bond_order": 1.69, "charge": -0.82, "hydrogen_bonds_accepted": 0, "angle_from_the_leaving_atom": 165}, {"atoms": "Ta6–O8", "group": "OH", "length_ang": 1.917, "bond_order": 0.93, "charge": -0.85, "hydrogen_bonds_accepted": 0, "angle_from_the_leaving_atom": 75}, {"atoms": "Ta6–O9", "group": "OH", "length_ang": 1.917, "bond_order": 0.93, "charge": -0.85, "hydrogen_bonds_accepted": 0, "angle_from_the_leaving_atom": 86}, {"atoms": "Ta6–O11", "group": "OH", "length_ang": 1.943, "bond_order": 0.86, "charge": -0.86, "hydrogen_bonds_accepted": 0, "angle_from_the_leaving_atom": 60}]}, {"point": "the products' complex", "molecules": "TaH₄O₅⁻ + TaH₃O₄", "free_energy_at_25_C_kJ_per_mol": {"ωB97M-V": -70.3, "PBE0-D3(BJ)": -67.9, "r²SCAN-D4": -76.8, "LC-ωPBE-D3(BJ)": -66.5, "ωB97M-V in C-PCM": -106.8}, "energy_without_thermal_terms_by_ωB97M-V_kJ_per_mol": -140.5, "centre": "Ta6", "centre's_charge": 1.98, "centre's_neighbours": [{"atoms": "Ta6–O5", "group": "OH(Ta), which leaves", "length_ang": 3.66, "bond_order": 0, "charge": -0.83, "hydrogen_bonds_accepted": 1}, {"atoms": "Ta6–O7", "group": "O", "length_ang": 1.775, "bond_order": 1.68, "charge": -0.84, "hydrogen_bonds_accepted": 0}, {"atoms": "Ta6–O8", "group": "OH", "length_ang": 1.918, "bond_order": 0.93, "charge": -0.85, "hydrogen_bonds_accepted": 0}, {"atoms": "Ta6–O9", "group": "OH", "length_ang": 1.925, "bond_order": 0.91, "charge": -0.86, "hydrogen_bonds_accepted": 0}, {"atoms": "Ta6–O11", "group": "OH", "length_ang": 1.923, "bond_order": 0.92, "charge": -0.85, "hydrogen_bonds_accepted": 0}]}], "barrier": {"at_25_C_kJ_per_mol": {"ωB97M-V": 48.2, "PBE0-D3(BJ)": 39.4, "r²SCAN-D4": 43.1, "LC-ωPBE-D3(BJ)": 49.1, "ωB97M-V in C-PCM": 67.8}, "range_over_the_methods_kJ_per_mol": 28.4, "that_range_as_percent_of_ωB97M-V's_barrier": 59, "by_ωB97M-V_it_runs": "from the reactants' complex to saddle 1", "its_parts_by_ωB97M-V_kJ_per_mol": {"energy_in_a_vacuum": 52.0, "the_continuum": -5.8, "zero_point_energy": 0.7, "thermal_enthalpy": -2.9, "minus_T_times_entropy": 4.1}, "the_same_rise_by_the_structures'_B3LYP-D4_kJ_per_mol": 36.2}, "rates": [{"celsius": 25, "barrier_by_ωB97M-V_kJ_per_mol": 48.2, "log10_of_the_rate_per_second_with_1_mol_per_L_of_etchant": {"ωB97M-V": 4.3, "PBE0-D3(BJ)": 5.9, "r²SCAN-D4": 5.2, "LC-ωPBE-D3(BJ)": 4.2, "ωB97M-V in C-PCM": 0.9}}, {"celsius": 80, "barrier_by_ωB97M-V_kJ_per_mol": 49.1, "log10_of_the_rate_per_second_with_1_mol_per_L_of_etchant": {"ωB97M-V": 5.6, "PBE0-D3(BJ)": 6.9, "r²SCAN-D4": 6.4, "LC-ωPBE-D3(BJ)": 5.5, "ωB97M-V in C-PCM": 2.8}}], "net_reaction": {"about": "That bond's reaction with the neutral reagent, between separate molecules in the continuum with no explicit water, each at 1 mol/L but for water, which is pure. Against eight measured equilibria, ωB97M-V's net reactions are 28 kJ/mol (109%) too favourable for the four in which HF replaces a borate's OH, and 6 (47%) off on average for the rest.", "smiles": "O + [O]=[Ta]([OH])([OH])[O][Ta](=[O])([OH])[OH] >> [O]=[Ta]([OH])([OH])[OH] + [O]=[Ta]([OH])([OH])[OH]", "free_energy_at_25_C_kJ_per_mol": {"ωB97M-V": 5.1, "PBE0-D3(BJ)": 6.6, "r²SCAN-D4": 5.2, "LC-ωPBE-D3(BJ)": 6.6, "CCSD(T)": 13.6, "ωB97M-V in C-PCM": 5.5}, "energy_without_thermal_terms_by_ωB97M-V_kJ_per_mol": 28.0}, "starts_in_the_search": 12392, "series": ["MO(OH)₂–OMO(OH)₂, in which what changes is the element M", "TaO(OH)₂–OTaO(OH)₂ with each etchant"], "structures_ang": {"the separate cluster": ["O -0.142 1.440 -2.378", "Ta -0.532 1.682 -0.681", "O -2.404 2.093 -0.513", "O 0.510 3.146 0.005", "O -0.118 0.062 0.274", "Ta 0.558 -1.716 0.570", "O 1.246 -2.305 -0.937", "O -0.866 -2.887 1.118", "O 1.922 -1.690 1.924", "H -3.028 2.115 -1.255", "H 1.171 3.635 -0.509", "H -1.169 -3.655 0.610", "H 2.852 -1.922 1.772"], "the reactants' complex": ["O 0.808 0.473 3.173", "Ta -0.316 0.770 1.592", "O -1.423 1.966 2.618", "O -1.822 -0.389 1.202", "O 0.809 -0.424 0.568", "Ta 0.834 -1.077 -1.298", "O 2.236 -2.174 -1.362", "O 0.182 -1.207 -3.169", "O 1.404 0.830 -1.688", "O 0.099 2.168 0.311", "O -0.827 -2.078 -0.707", "H -1.971 2.586 3.109", "H -1.613 -1.090 0.530", "H -0.586 -0.699 -3.467", "H 1.405 1.119 -2.612", "H 0.604 1.842 -0.479", "H 1.554 -0.138 3.072", "H -1.379 -2.478 -1.394"], "saddle 1": ["O 1.759 0.881 -0.665", "Ta 0.314 1.517 0.181", "O 1.147 2.779 1.448", "O -0.419 3.094 -0.791", "O -1.085 0.373 -0.680", "Ta 0.085 -2.573 -0.592", "O 0.307 -4.326 -0.712", "O -0.390 -2.186 1.224", "O 1.762 -1.762 -1.045", "O -0.177 0.388 1.803", "O -1.292 -2.119 -1.885", "H 0.653 3.223 2.153", "H -1.008 2.914 -1.538", "H -0.344 -1.219 1.503", "H 1.821 -0.766 -0.936", "H -1.964 0.340 -0.271", "H 0.297 0.597 2.622", "H -1.466 -1.155 -1.820"], "the products' complex": ["O 1.511 0.663 -0.812", "Ta 0.132 1.436 0.023", "O 1.107 2.580 1.309", "O -0.438 3.084 -0.948", "O -1.398 0.532 -0.905", "Ta 0.195 -2.737 -0.495", "O 0.283 -4.500 -0.683", "O -0.245 -2.319 1.324", "O 1.902 -1.979 -0.959", "O -0.439 0.326 1.629", "O -1.168 -2.040 -1.659", "H 0.653 3.122 1.971", "H 0.022 3.905 -0.717", "H -0.337 -1.335 1.509", "H 1.886 -0.978 -0.931", "H -2.309 0.727 -0.638", "H -0.023 0.582 2.465", "H -1.334 -1.068 -1.485"]}, "run_times": ["search by a learned potential (OrbMol-v2) plus a model of solvation, 5 runs (5 to 18 atoms): 34 to 1,325 s each on 16 vCPUs (AMD EPYC).", "convergence of saddles, with the descents to their ends, by B3LYP-D4 in C-PCM water, in PySCF (18 atoms): 495 s on 8 vCPUs (AMD EPYC).", "relaxation of the lowest candidates by B3LYP-D4 in C-PCM water, in PySCF, 4 runs (13 to 18 atoms): 214 to 449 s each on 8 vCPUs (AMD EPYC, Intel Xeon).", "vibrations by B3LYP-D4 in C-PCM water, in PySCF, 5 runs (13 to 18 atoms): 232 to 1,098 s each on 16 vCPUs (AMD EPYC, Intel Xeon).", "def2-TZVPD single points in PySCF, in four functionals in SMD water, and in ωB97M-V also in C-PCM and a vacuum, 8 runs (3 to 18 atoms): 18 to 1,315 s each on 4 vCPUs (AMD EPYC, Intel Xeon).", "search by a learned potential (OrbMol-v2) plus a model of solvation, 3 runs (3 to 8 atoms): 10 to 234 s each on 4 vCPUs (AMD EPYC).", "relaxation of the lowest candidates by B3LYP-D4 in C-PCM water, in PySCF, 3 runs (3 to 8 atoms): 17 to 63 s each on 4 vCPUs (AMD EPYC).", "vibrations by B3LYP-D4 in C-PCM water, in PySCF, 3 runs (3 to 8 atoms): 7 to 147 s each on 4 vCPUs (AMD EPYC)."]}